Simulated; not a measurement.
{"formula": "MgPTe3", "space_group": "C2/m", "property": "spin–orbit splittings at the band edges", "method": {"name": "r²SCAN with spin–orbit coupling", "program": "dft", "known_error": "In our tests on 11 semiconductors with no atom heavier than tellurium, r²SCAN's split-off energies were typically 5% under the measured ones (in Carrier and Wei, arXiv:cond-mat/0403409), while its gaps are usually too narrow, and its spin splittings have had only one test against measurement (Sakano et al., arXiv:1205.3005)."}, "notes": ["The bands, and so the gap, were made self-consistent with spin–orbit coupling, with no atom moved.", "The crystal has an inversion, which with time reversal keeps every level twofold, so no band's spins are split.", "Coordinates of k are in the reciprocal axes of the conventional cell.", "The remaining notes are on the crystal's structure and ground state.", "Without spin–orbit coupling, a narrow gap in r²SCAN+rVV10 of a compound of Sb, Te, Hg or Tl can be too wide as well as too narrow."], "values": {"r²SCAN_gap_without_the_coupling_eV": 1.07, "r²SCAN_gap_with_the_coupling_eV": 1.04, "valence_top_at": "near k = (0.32, 0.99, −0.28)", "conduction_bottom_at": "near k = (0.64, 0.01, 0)", "valence_spin_splitting_meV": 0, "valence_spin_splitting_coefficient_α_eV_Å": 0, "conduction_spin_splitting_meV": 0, "conduction_spin_splitting_coefficient_α_eV_Å": 0}, "structure": {"cell": {"a": 6.957, "b": 12.052, "c": 7.622, "beta": 107.27}, "sites": [["Mg", "4g", 0, 0.1668, 0], ["P", "4i", 0.4499, 0, 0.8452], ["Te", "4i", 0.2465, 0, 0.2532], ["Te", "8j", 0.2501, 0.3322, 0.2536]], "relaxed_in": "r²SCAN+rVV10", "starting_structure": "a guess, made by putting other elements into another crystal's structure, and relaxing or resizing it with learned potentials"}, "ground_state": {"method": "r²SCAN+rVV10", "program": "dft", "energy_above_hull_meV_per_atom": 52, "magnetic_order": "none"}, "notes_on_the_results": {"notes": ["Without the coupling, neither edge is a threefold level that lies clear of the other bands, so no split-off energy is given."]}, "run_times": {"this_property": ["r²SCAN single point, 2 runs (10 atoms): 7 s (40 k-points) and 15 s (135 k-points) on 4 vCPUs (AMD EPYC).", "r²SCAN single point with band energies (10 atoms, 40 k-points, bands at 78 k-points): 13 s on 16 vCPUs (AMD EPYC).", "r²SCAN single point with band energies, 2 runs (10 atoms, 40 k-points): 14 s (bands at 27 k-points) and 22 s (bands at 56 k-points) on 4 vCPUs (AMD EPYC).", "r²SCAN+SOC single point with band energies (10 atoms, 40 k-points, with a search for the band edges over many further k-points): 16 s on 16 vCPUs (AMD EPYC).", "Together these used 12 vCPU-minutes."]}}